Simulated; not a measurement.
{"material": "amorphous Ge₄₀Ti₂₇Ga₂₅Ta₈ oxide", "family": "optical oxide films and glasses", "design": {"base": "Ge", "second": "Ga", "second_percent": 25, "third": "Ta", "third_percent": 8, "fourth": "Ti", "fourth_percent": 27}, "nominal_atomic_percent": {"Ga": 8.58, "Ge": 13.72, "O": 65.69, "Ta": 2.74, "Ti": 9.26}, "method": "The learned potential PET-MAD-S 1.6 cooled 6 melts of about 100 atoms (starting temperature 3400 to 3900 K) at 74 to 85 K/ps, with its pressure corrected to DFT's, to 45% of their starting temperature, and then to 300 K in a few ps. r²SCAN+rVV10 then relaxed each glass's atoms and volume at 0 K. Springs kept the hot anions from pairing. So fast a quench leaves more disorder than a real glass has, and the composition may really crystallise or unmix. VASP then calculated the cells in r²SCAN+rVV10 at one k-point, without spin. A cell counts as relaxed if no force is over 0.15 eV/Å. A learned potential proposes how the ions follow a strain or a field, and directions in which it slides are pinned. That can leave one cell's modulus a fifth too high. The moduli are Voigt's averages, an upper bound. Neighbours are counted within 1.32 times the cation's usual distance to its three nearest anions, and their means are over the cations. The mean bond length averages each kind of bond's median. The formation energy is from the elements' crystals and molecules, whose runs had their own cutoff and k-meshes, with no correction. The electrons' responses are plain r²SCAN's. The spectrum is of independent electrons on a finer mesh, with the empty bands raised by HSE06's shift. Tauc's line is fitted where α is 30,000 to 200,000 per cm, and no gap is given where it ends well below the cells' lowest transitions. The index is at 633 nm, from ε∞ in a finite field, with that spectrum's dispersion.", "check_against_measurements": {"summary": "Against measurements on dense films and bulk glasses of oxides and oxynitrides, this method's mean error, and its root-mean-square error in a change, were: density 1% low and 5% (45 cases); Young's modulus 18% low and 21% (29 cases); index 1% high and 3% (34 cases); dielectric constant κ 3% low and 37% (76 cases); Tauc gap 13% low and 23% (31 cases, and 1 with no value). Over amorphous materials of all sorts, they were 1% high and 2% for 50 bond lengths, and 1% high and 13% for 53 coordination numbers. No formation energy or thermal conductivity was compared.", "properties": {"density": {"bar": "met", "least_change_taken_as_resolved": "12%"}, "Young's modulus": {"bar": "missed, with an error in a change of 21% (23% among films), against a bar of 11% and 64% for predicting no change", "least_change_taken_as_resolved": "26%"}, "refractive index": {"bar": "missed, with an error in a change of 4.1% among films, against a bar of 3.5% and 19% for predicting no change", "least_change_taken_as_resolved": "7%"}, "dielectric constant κ": {"bar": "missed, with an error in a change of 37% (45% among films), against a bar of 15% and 90% for predicting no change", "least_change_taken_as_resolved": "57%"}, "Tauc gap": {"bar": "missed, with an error in a change of 23%, against a bar of 9% and 39% for predicting no change", "least_change_taken_as_resolved": "26%"}, "mean bond length": {"bar": "missed, with an error in a change of 2.7% among films, against a bar of 2% and 22% for predicting no change", "least_change_taken_as_resolved": "4%"}, "mean coordination number": {"bar": "missed, with an error in a change of 13% (15% among films), against a bar of 10% and 69% for predicting no change", "least_change_taken_as_resolved": "17%"}}}, "density_g_per_cm3": {"mean": 4.482, "standard_error": 0.058, "cells": 6}, "youngs_modulus_gpa": {"mean": 72.056, "standard_error": 5.35, "cells": 6}, "refractive_index": {"mean": 1.938, "standard_error": 0.011, "cells": 4}, "static_dielectric_constant": {"mean": 12.422, "standard_error": 0.548, "cells": 4}, "tauc_gap_ev": {"mean": 4.535, "standard_error": 0.099, "cells": 4}, "mean_coordination": {"mean": 4.628, "standard_error": 0.082, "cells": 6}, "mean_bond_length_angstrom": {"mean": 1.849, "standard_error": 0.01, "cells": 6}, "formation_energy_ev_per_atom": {"mean": -2.308, "standard_error": 0.007, "cells": 6}, "reuss_lower_bound_on_youngs_modulus_gpa": 53.711, "neighbours": {"Ga": {"O": {"number": 4.5, "median_distance_angstrom": 1.888}}, "Ge": {"O": {"number": 4.277, "median_distance_angstrom": 1.768}}, "O": {"Ga": {"number": 0.591, "median_distance_angstrom": 1.888}, "Ge": {"number": 0.896, "median_distance_angstrom": 1.768}, "Ta": {"number": 0.225, "median_distance_angstrom": 1.951}, "Ti": {"number": 0.707, "median_distance_angstrom": 1.887}}, "Ta": {"O": {"number": 5.562, "median_distance_angstrom": 1.951}}, "Ti": {"O": {"number": 5.0, "median_distance_angstrom": 1.887}}}, "spectrum": {"note": "Near and below the gap it includes the defect states that so fast a quench leaves.", "photon_energy_ev": [3.5, 4.0, 4.5, 5.0, 5.5, 6.0, 6.5, 7.0, 7.5], "epsilon_2": [0.0, 0.01, 0.063, 0.436, 1.697, 2.669, 3.176, 3.445, 3.578]}, "notes_on_the_results": {"remarks": ["HSE06's highest filled and lowest empty levels at Γ, which may be a defect's, lie 3.45, 4.09, 4.21, 4.60 eV apart in the cells. It puts the six levels on each side of the gap 1.27 eV further apart, on average, than r²SCAN does.", "Tauc's line is fitted to the cells' mean r²SCAN spectrum of independent electrons, raised by that much, where α is 30,000 to 200,000 cm⁻¹. α first reaches 10,000 cm⁻¹ at 4.60 eV and 100,000 cm⁻¹ at 5.30 eV.", "The cells' own indices are 1.939, 1.960, 1.945, 1.909, and those cells' mean density is 4.564 g/cm³."]}, "run_times": ["melt and quench on the learned potential PET-MAD-S 1.6 (with VASP's single points, to correct its pressure), 6 runs (99 to 102 atoms): 7,697 to 10,318 s each on 4 vCPUs (AMD EPYC).", "r²SCAN+rVV10 relaxation in VASP, 6 runs (99 to 102 atoms): 805 to 11,135 s each on 16 vCPUs (AMD EPYC, Intel Xeon).", "r²SCAN response to a field in VASP, 4 runs (99 to 102 atoms): 2,463 to 4,015 s each on 16 vCPUs (AMD EPYC).", "r²SCAN+rVV10 force constants in VASP, 4 runs (99 to 102 atoms): 1,608 to 2,394 s each on 16 vCPUs (AMD EPYC).", "r²SCAN+rVV10 elastic constants in VASP, 6 runs (99 to 102 atoms): 2,189 to 4,981 s each on 16 vCPUs (AMD EPYC).", "HSE06 levels in VASP, 4 runs (99 to 102 atoms): 371 to 542 s each on 16 vCPUs (AMD EPYC).", "r²SCAN optical spectrum in VASP, 4 runs (99 to 102 atoms): 677 to 1,607 s each on 16 vCPUs (AMD EPYC, Intel Xeon)."]}